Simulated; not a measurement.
{"series": "Permittivity and gap: a (hkl) superlattice of rutile TiO₂ and GeO₂, with 1 and 1 planes of cations in turn, stress-free", "what_changes": "the layers' plane", "about": "These values are gathered from the members' own records, and the series may have further members that aren't given here. A pair of members is compared in the methods that have both. The methods disagree on it if two put it in opposite orders, each by more than any stated margin, and it's otherwise too close to tell if one is within that margin. Signs are counted likewise. A percentage is null where the mean size is within the margin. Agreement between methods doesn't show that they're right.", "quantities": [{"quantity": "1000 over the static permittivity normal to the layers", "methods_and_checks": ["DFT in VASP at 0 K, in small ordered cells, from structures that the learned potential PET-MAD proposed. Each functional has its own relaxations. A ferroelectric cell's permittivity is that of one frozen domain. So a dopant or strain that makes it more polar can lower it here, and yet raise it at room temperature, by bringing the Curie point nearer. No such permittivity has a check against measurements. Of the checks against measurements that bear on such cells, r²SCAN+rVV10 passed 1 and missed 2, as the members' records say. None was of a superlattice. Undoped rutile TiO₂ is much too soft here. Its permittivity in r²SCAN+rVV10 is about 270 along a and 440 along c, against a measured 90 and 167 at room temperature, and 115 and 251 at 4 K (Samara and Peercy). So it probably turns polar too readily with strain or dopants. In PBEsol even the stress-free crystal distorts, by its vibration at (½, ½, ¼), which the real one doesn't."], "members": [{"r²SCAN+rVV10": 10.0, "PBEsol": 5.6, "LDA": 8.9}, {"r²SCAN+rVV10": 34.9, "PBEsol": 30.9, "LDA": 35.2}, {"note": "Its own record lists a doubt.", "r²SCAN+rVV10": 24.7, "PBEsol": 9.0, "LDA": 20.8}, {"note": "By formal charges, its ions' shifts give a polarisation in µC/cm² of 0 in r²SCAN+rVV10, 3.9 in PBEsol and 0 in the LDA. Its own record lists a doubt.", "r²SCAN+rVV10": 36.8, "PBEsol": 32.6, "LDA": 36.3}]}, {"quantity": "1000 over the mean static permittivity", "methods_and_checks": ["DFT in VASP at 0 K, in small ordered cells, from structures that the learned potential PET-MAD proposed. Each functional has its own relaxations. A ferroelectric cell's permittivity is that of one frozen domain. So a dopant or strain that makes it more polar can lower it here, and yet raise it at room temperature, by bringing the Curie point nearer. No such permittivity has a check against measurements. Of the checks against measurements that bear on such cells, r²SCAN+rVV10 passed 1 and missed 2, as the members' records say. None was of a superlattice. Undoped rutile TiO₂ is much too soft here. Its permittivity in r²SCAN+rVV10 is about 270 along a and 440 along c, against a measured 90 and 167 at room temperature, and 115 and 251 at 4 K (Samara and Peercy). So it probably turns polar too readily with strain or dopants. In PBEsol even the stress-free crystal distorts, by its vibration at (½, ½, ¼), which the real one doesn't."], "members": [{"r²SCAN+rVV10": 19.1, "PBEsol": 12.3, "LDA": 17.7}, {"r²SCAN+rVV10": 19.1, "PBEsol": 12.3, "LDA": 17.7}, {"note": "Its own record lists a doubt.", "r²SCAN+rVV10": 9.3, "PBEsol": 1.7, "LDA": 6.5}, {"note": "By formal charges, its ions' shifts give a polarisation in µC/cm² of 0 in r²SCAN+rVV10, 3.9 in PBEsol and 0 in the LDA. Its own record lists a doubt.", "r²SCAN+rVV10": 7.6, "PBEsol": 15.1, "LDA": 2.5}]}, {"quantity": "the permittivity between fields of ±1 MV/cm normal to the layers", "methods_and_checks": ["DFT in VASP at 0 K, in small ordered cells, from structures that the learned potential PET-MAD proposed. Each functional has its own relaxations. Of the checks against measurements that bear on such cells, r²SCAN+rVV10 passed none and missed 1, as the members' records say. None was of a superlattice."], "members": [{"r²SCAN+rVV10": 93.8, "PBEsol": 137.0, "LDA": 102.0}, {"r²SCAN+rVV10": 28.4, "PBEsol": 32.4, "LDA": 28.4}, {"note": "Its own record lists a doubt.", "r²SCAN+rVV10": 39.8, "PBEsol": 64.4, "LDA": 46.5}, {"note": "Its own record lists a doubt.", "r²SCAN+rVV10": 27.4, "PBEsol": 30.6, "LDA": 27.5}]}, {"quantity": "the gap, in eV", "methods_and_checks": ["DFT in VASP at 0 K, in small ordered cells, from structures that the learned potential PET-MAD proposed. Each functional has its own relaxations, but for the hybrids and any G₀W₀, which are on the r²SCAN+rVV10 structures. Of the checks against measurements that bear on such cells, HSE06 passed 1 and missed none, as the members' records say. None was of a superlattice."], "members": [{"r²SCAN+rVV10": 1.7, "PBEsol": 1.24, "LDA": 1.24, "HSE06": 2.93, "dielectric-dependent hybrid": 2.87}, {"r²SCAN+rVV10": 1.7, "PBEsol": 1.24, "LDA": 1.24, "HSE06": 2.93, "dielectric-dependent hybrid": 2.87}, {"note": "Its own record lists a doubt.", "r²SCAN+rVV10": 1.94, "PBEsol": 1.48, "LDA": 1.44, "HSE06": 3.25, "dielectric-dependent hybrid": 3.12}, {"note": "Its own record lists a doubt.", "r²SCAN+rVV10": 1.89, "PBEsol": 1.45, "LDA": 1.43, "HSE06": 3.15, "dielectric-dependent hybrid": 3.04}]}]}